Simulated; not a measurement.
{"defect": "a vacancy of O", "place": "2.1 Å from the electrode's outer plane at interface 1", "stack": "amorphous HfO₂ between TaN(001) electrodes", "series": ["A vacancy of O, in a stack of amorphous HfO₂ between TaN(001) electrodes, by its depth", "A vacancy of O at the interface, for amorphous HfO₂ between electrodes, by the electrode"], "model": "The clean cell has 301 atoms and an area of 126 Å², with sides of 11.2 and 11.2 Å. It repeats the electrode and the oxide with no vacuum, so it's a shorted capacitor with two interfaces, whose outer planes of metal are 18.6 Å apart. The electrode is 5 atomic planes of stoichiometric rock-salt TaN(001). It has r²SCAN's lattice. The oxide has its exact formula, with no further oxygen for the electrode. So thin a glass lies partly in layers along the electrodes. The learned potential PET-MAD melted the oxide and cooled it over 19 ps to its bulk's density, with springs that kept the electrode whole and the layers from mixing. r²SCAN took the lowest of 3 such stacks, moved oxygen between its faces and its middle to let out a frozen charge, tried 28 local disturbances on it (none of the last round lowered it by over 0.06 eV), and relaxed its atoms and period. It is one model, and a real interface has many structures. A barrier comes from a straight line through the oxide's inner potentials, extended towards the metal, though in a glass they can bend. ", "method": "Plane-wave PAW DFT, with waves that fade out about a cutoff of 510 eV and end at 561, a shifted 2×2×1 k-mesh and 0.2 eV of Gaussian smearing, extrapolated to none. The meta-GGA r²SCAN relaxed all the atoms. The screened hybrid HSE06, the meta-GGA LAK and the GGA PBEsol are single points on its structures. Each functional's last run had a search for lower electronic states, and a free spin unless a note says otherwise. A hybrid gives the oxide the widest gap of these, and is the least suited to the metal. The learned potential PET-MAD relaxed 17 starts at this site. r²SCAN relaxed 3 of the resulting forms. Before r²SCAN's lowest form was chosen, another learned potential relaxed 64 distortions of the best so far, which gave no new form to try. The lattice is the clean stack's. Every formation energy includes r²SCAN's step to a 4×4×1 mesh, which is +0.02 eV. The oxide's band edges are its bulk's in the same functional, lined up by the potential at its inner atoms. A glass's lie in the tails of its bands. The cell is neutral, so any charge on the defect comes from the electrodes, whose Fermi level sets it. Every value is for this cell's 8.0 × 10¹³ defects per cm², with no correction to a lone defect. Inside the oxide that density favours smaller charges, lowers a positive defect's levels and raises a negative one's. No value has vibrations or temperature.", "known_errors": "Against 10 measured barriers for electrons, in stacks with stoichiometric interfaces, HSE06 was 1.34 eV off on average (42% of their size), mostly too low. That failed our check, as it did no better between like cases than predicting no change. Against 8 measured barriers for electrons, in stacks with oxidised interfaces, HSE06 was 0.80 eV off on average (25% of their size), mostly too low. That failed our check, as it did no better between like cases than predicting no change. A defect's shift of the barrier had the measured sign in 9 of 9 cases in HSE06, as a median over sites, though 7 of those medians were under 0.1 eV. No formation energy or size of a shift was checked. Where this model's barriers differ from a real gate's, a defect inside the oxide can take another charge there, and its energy differs by about its charge times that. In r²SCAN, doubling the cell's area (at one k-point) lowered the formation energies of charged defects inside the oxide by 0.07 to 0.21 eV in HfO₂ (four cases, averaging 3.5% of their mean size) and by 0.4 to 0.5 eV in SiO₂ (three, 23%). It moved two in amorphous Al₂O₃ by −0.1 and +0.7 eV, the second of which had rebuilt the small cell's glass, and two at an interface by up to 0.06 eV. A harder search, from other random starts, agreed within 0.02 eV in 22 of 23 sampled cases, and lowered one O vacancy in a glass by 1.4 eV (23%). Both used only PET-MAD. Further starts from another learned potential lowered 5 of 50 cases by over 0.1 eV, by a median of 0.4 eV (19%) and up to 4.8, and the method says whether this case had those. No search annealed, so a lower form can still be missed, above all in a glass.", "conventions": "A formation energy exchanges atoms with O₂ molecules. Edges and peaks count from the Fermi level, and the near atoms' places from the defect, with z rising through the oxide from interface 1 to 2. The barrier runs from the Fermi level to the oxide's conduction edge. The bands' shift fades towards a far electrode because the two are shorted. The barrier's shift follows that of the bands back to the nearer interface, and a positive one raises the electrode's effective work function. A peak is one in the density of Kohn–Sham states on the oxide's atoms near the defect, between −5 and +2.8 eV, and isn't a charge transition level. An orbital of both spins that lay wholly on those atoms would count as two states. The energy of moving this site's O atom elsewhere is the vacancy's formation energy plus that of the O in its new place, in a separate cell with r²SCAN's structure, so the two don't interact. A negative scavenging energy means that the electrode's interior would take it. An O that is added at the interface often takes another's site and pushes that one along it or into the oxide, so its energy depends on this model's structure.", "the_site_in_the_clean_stack_in_r²SCAN": [{"atom": "O193", "bonds_angstrom": ["Hf 2.20", "Hf 2.22", "Hf 2.22", "Ta 2.26"], "bader_charge": -1.39}], "formation_energy_eV": {"HSE06": 6.15, "LAK": 6.5, "r²SCAN": 6.51, "PBEsol": 6.08}, "scavenging_energies_eV": {"between the electrode's inner atoms": {"HSE06": 5.62, "LAK": 5.39, "r²SCAN": 5.48, "PBEsol": 5.38}, "in a vacancy of N that the electrode already has": {"HSE06": 4.61, "LAK": 5.1, "r²SCAN": 4.59, "PBEsol": 3.87}}, "moving_its_O_to_the_nearer_interface_eV": {"HSE06": 1.11, "LAK": 1.23, "r²SCAN": 1.21, "PBEsol": 1.14}, "shift_of_that_barrier_eV": {"HSE06": 0.07, "LAK": 0.07, "r²SCAN": 0.07, "PBEsol": 0.06}, "agreement_of_the_functionals": {"formation_energy": "the same sign in all, with a spread of 0.43 eV, or 7% of its mean size", "shift_of_the_barrier": "the same sign in all, with a spread of 0.01 eV, or 15% of its mean size"}, "relaxed_structure": {"r²SCAN": {"bonds_angstrom": {"Hf164": {"O202": 2.0, "O147": 2.03, "O271": 2.16, "O270": 2.19, "O257": 2.23, "O187": 2.39}, "Hf167": {"O163": 2.14, "O270": 2.2, "N122": 2.22, "O231": 2.23, "O261": 2.31, "O220": 2.33}, "Hf183": {"O182": 2.07, "O199": 2.08, "O271": 2.1, "O220": 2.19, "O256": 2.22, "N121": 2.44}, "Ta125": {"N113": 2.19, "N91": 2.19, "N122": 2.23, "N121": 2.24, "N114": 2.34, "Ta101": 2.79}}, "distances_across_the_vacancy_angstrom": {"Hf167–Hf183": {"now": 3.26, "clean": 3.27}, "Hf164–Hf183": {"now": 3.5, "clean": 3.36}, "Hf167–Ta125": {"now": 3.33, "clean": 3.41}, "Hf164–Hf167": {"now": 3.5, "clean": 3.49}, "Hf183–Ta125": {"now": 3.5, "clean": 3.69}, "Hf164–Ta125": {"now": 4.09, "clean": 4.18}}, "new_bonds_between_host_atoms_angstrom": {"N121–Hf183": 2.44}, "broken_bonds_angstrom": {"Hf162–O180": 2.97}, "largest_move_of_a_host_atom_angstrom": {"within 5 Å": 0.31, "beyond": 0.23}, "near_atoms_angstrom": {"Hf164": [0.79, 1.18, 1.64], "Hf167": [-2.15, -0.15, 0.28], "Hf183": [0.45, -2.1, 0.49], "Ta125": [0.04, 0.07, -2.22], "O271": [0.41, -0.87, 2.19], "O270": [-1.39, 1.13, 1.89], "O182": [2.34, -1.62, -0.18], "O220": [-1.64, -2.39, -0.1], "N121": [0.34, -2.13, -1.94], "N122": [-2.16, -0.17, -1.95], "O187": [1.7, 2.6, -0.05], "N113": [2.14, 0.69, -2.25], "N114": [-0.51, 2.34, -2.26], "O261": [-2.64, 2.06, -0.18], "Ta124": [2.4, -1.4, -2.19], "O147": [0.1, 3.1, 1.75], "O202": [2.76, 1.22, 1.99], "O163": [-2.82, -1.26, 1.98], "O199": [1.82, -3.12, 1.68], "O257": [0.72, 1.22, 3.87], "O256": [0.39, -4.27, -0.01], "O231": [-4.3, -0.58, -0.1], "N91": [-0.2, 0.3, -4.39], "Ta101": [0.39, -1.87, -4.19]}}}, "electrons": {"HSE06": {"oxide_edges_nearest_the_defect_in_the_clean_stack_eV": {"valence": -4.27}, "those_edges_as_the_layer_of_defects_shifts_them_eV": {"valence": -4.22, "conduction": 1.33}, "peaks_that_it_adds_in_that_gap": [{"eV": -1.87, "state": "filled", "states_on_the_near_atoms": 0.8, "mostly_on": ["Hf167", "Hf183", "Hf164"]}], "bader_electrons_gained_by_the_electrode": 0.4, "bader_charges": {"Hf164": 2.55, "Hf167": 1.75, "Hf183": 2.45, "Ta125": 1.55}, "their_changes_from_the_clean_stack": {"Hf164": -0.23, "Hf167": -0.51, "Hf183": -0.27, "Ta125": -0.48}, "spin_on_the_near_atoms_muB": 0.0, "shift_of_the_oxide's_bands_eV_by_distance_from_that_interface": {"4 Å": 0.05, "7 Å": 0.07, "10 Å": 0.08, "12 Å": 0.06, "15 Å": 0.03}}, "LAK": {"oxide_edges_nearest_the_defect_in_the_clean_stack_eV": {"valence": -3.65}, "those_edges_as_the_layer_of_defects_shifts_them_eV": {"valence": -3.61, "conduction": 0.98}, "peaks_that_it_adds_in_that_gap": [{"eV": -1.77, "state": "filled", "states_on_the_near_atoms": 0.8, "mostly_on": ["Hf167", "Hf164", "Hf183"]}], "bader_electrons_gained_by_the_electrode": 0.38, "bader_charges": {"Hf164": 2.55, "Hf167": 1.69, "Hf183": 2.47, "Ta125": 1.62}, "their_changes_from_the_clean_stack": {"Hf164": -0.24, "Hf167": -0.57, "Hf183": -0.26, "Ta125": -0.47}, "spin_on_the_near_atoms_muB": 0.0, "shift_of_the_oxide's_bands_eV_by_distance_from_that_interface": {"4 Å": 0.05, "7 Å": 0.06, "10 Å": 0.07, "12 Å": 0.06, "15 Å": 0.03}}, "r²SCAN": {"oxide_edges_nearest_the_defect_in_the_clean_stack_eV": {"valence": -3.52}, "those_edges_as_the_layer_of_defects_shifts_them_eV": {"valence": -3.48, "conduction": 0.96}, "peaks_that_it_adds_in_that_gap": [{"eV": -1.57, "state": "filled", "states_on_the_near_atoms": 0.8, "mostly_on": ["Hf167", "Hf183", "Hf164"]}], "bader_electrons_gained_by_the_electrode": 0.4, "bader_charges": {"Hf164": 2.49, "Hf167": 1.76, "Hf183": 2.4, "Ta125": 1.53}, "their_changes_from_the_clean_stack": {"Hf164": -0.25, "Hf167": -0.48, "Hf183": -0.27, "Ta125": -0.47}, "spin_on_the_near_atoms_muB": 0.0, "shift_of_the_oxide's_bands_eV_by_distance_from_that_interface": {"4 Å": 0.04, "7 Å": 0.06, "10 Å": 0.07, "12 Å": 0.05, "15 Å": 0.03}}, "PBEsol": {"oxide_edges_nearest_the_defect_in_the_clean_stack_eV": {"valence": -3.16}, "those_edges_as_the_layer_of_defects_shifts_them_eV": {"valence": -3.12, "conduction": 0.77}, "peaks_that_it_adds_in_that_gap": [{"eV": -1.12, "state": "filled", "states_on_the_near_atoms": 0.7, "mostly_on": ["Hf167", "Hf164", "Hf183"]}, {"eV": 0.63, "state": "empty", "states_on_the_near_atoms": 0.6, "mostly_on": ["Hf167", "Hf183", "Hf164", "O271"]}], "bader_electrons_gained_by_the_electrode": 0.4, "bader_charges": {"Hf164": 2.38, "Hf167": 1.75, "Hf183": 2.28, "Ta125": 1.43}, "their_changes_from_the_clean_stack": {"Hf164": -0.25, "Hf167": -0.41, "Hf183": -0.27, "Ta125": -0.46}, "spin_on_the_near_atoms_muB": 0.0, "shift_of_the_oxide's_bands_eV_by_distance_from_that_interface": {"4 Å": 0.04, "7 Å": 0.06, "10 Å": 0.06, "12 Å": 0.05, "15 Å": 0.03}}}, "run_times": ["search of the defect's forms with the learned potential PET-MAD, 5 runs (300 to 302 atoms): 211 to 529 s each on 16 vCPUs (AMD EPYC, Intel Xeon).", "relaxation with r²SCAN, 22 runs (300 to 302 atoms): 140 to 1,235 s each on 32 vCPUs (AMD EPYC, Intel Xeon).", "single point with r²SCAN, 12 runs (300 to 302 atoms): 437 to 2,897 s each on 32 vCPUs (AMD EPYC, Intel Xeon).", "relaxations with a learned potential, and not DFT, 5 runs (300 to 302 atoms): 11 to 15 s each on one shared H100.", "single point with HSE06, 5 runs (300 to 302 atoms): 303 to 391 s each on one H200.", "single point with LAK, 6 runs (300 to 302 atoms): 1,322 to 4,420 s each on 32 vCPUs (AMD EPYC, Intel Xeon).", "single point with PBEsol, 6 runs (300 to 302 atoms): 747 to 2,204 s each on 32 vCPUs (AMD EPYC, Intel Xeon).", "survey of an interstitial's places with the learned potential PET-MAD, 2 runs (302 atoms): 154 to 174 s each on 16 vCPUs (AMD EPYC, Intel Xeon).", "single point with HSE06 (302 atoms): 387 s on one H100."]}